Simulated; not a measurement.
{"formula": "Y2Zr2O7", "space_group": "C2/m", "property": "phonon spectrum", "method": {"name": "harmonic phonons by finite displacements in r²SCAN", "program": "The DFT code for the forces and phonopy 4.13 for the interpolation, with our own scripts for the force constants and sums", "known_error": "In our tests of r²SCAN on insulators without moments, the highest optical frequency at Γ, without any longitudinal shift, was typically 1.3% from the measured one (91 crystals) and the entropy at 298 K 1.2% (62), with nine in ten within about 6 and 4%, but one soft polar mode was 30% too low."}, "notes": ["The force constants are from frozen waves at 6 distinct wavevectors, on a superlattice that is at least 11 Å across.", "The LO–TO splitting is from Born charges and ε∞ found by perturbation theory with r²SCAN.", "The optical frequencies at Γ are without the shift of the longitudinal modes.", "The sums over the modes are given whether or not the crystal survives to each temperature, and leave out anharmonicity and thermal expansion.", "An instability between the calculated wavevectors could be missed, as could a weak one to a uniform strain.", "The Debye temperature is that of a Debye spectrum with the same mean frequency, and can lie far from the usual one, which rests on the sound waves.", "Wavevectors q are in the reciprocal axes of the conventional cell. After ≡ comes the shortest equivalent one.", "The remaining notes are on the crystal's structure and ground state.", "The gap in r²SCAN is typically 20 to 30% too narrow, by our tests."], "caution": "Some of these results are doubtful; see the notes after them.", "values": {"has_imaginary_modes": false, "highest_frequency_cm-1": 909, "optical_frequencies_at_gamma_cm-1": [72, 118, 128, 151, 158, 169, 191, 191, 218, 233, 248, 275, 278, 300, 319, 326, 330, 334, 343, 372, 398, 445, 487, 505, 580, 606, 608, 646, 752, 833], "highest_longitudinal_frequency_at_gamma_cm-1": 909, "frequencies_at_zone_boundary_cm-1": {"q = (1/2, 1/2, 0)": [39, 81, 99, 110, 124, 135, 140, 162, 176, 179, 211, 229, 236, 243, 269, 272, 282, 304, 325, 330, 351, 364, 404, 404, 433, 490, 547, 574, 617, 645, 711, 737, 890], "q = (0, 0, 1/2)": [48, 55, 95, 102, 115, 133, 141, 169, 176, 204, 213, 225, 227, 235, 255, 278, 298, 300, 314, 334, 343, 344, 415, 426, 428, 459, 549, 590, 618, 640, 731, 760, 838], "q = (1, 0, 1/2) ≡ (0, 1, 1/2)": [59, 82, 95, 111, 119, 135, 142, 144, 153, 162, 183, 215, 237, 241, 277, 282, 297, 324, 330, 349, 355, 367, 420, 436, 438, 459, 536, 552, 578, 647, 725, 748, 840], "q = (1/2, 1/2, 1/2)": [71, 89, 94, 120, 124, 144, 149, 156, 158, 177, 206, 225, 227, 251, 268, 272, 284, 310, 320, 338, 361, 369, 421, 424, 434, 458, 531, 554, 594, 687, 696, 738, 870], "q = (1, 0, 0) ≡ (0, 1, 0)": [85, 91, 97, 106, 116, 137, 151, 161, 176, 193, 198, 204, 239, 255, 262, 270, 293, 303, 309, 312, 379, 389, 391, 403, 442, 453, 523, 575, 622, 644, 745, 752, 842]}, "dispersion_cm-1": {"(ζ, 0, 0)": {"ζ = 0": [0, 0, 0, 72, 119, 128, 151, 159, 169, 191, 191, 219, 233, 248, 277, 280, 300, 319, 326, 334, 343, 349, 398, 445, 455, 487, 576, 580, 608, 646, 647, 752, 905], "ζ = 1/2*": [80, 84, 87, 111, 112, 121, 140, 159, 176, 177, 199, 241, 248, 249, 263, 278, 283, 296, 325, 334, 340, 368, 401, 421, 456, 471, 542, 583, 606, 646, 701, 742, 894], "ζ = 1": [85, 91, 97, 106, 116, 137, 151, 161, 176, 193, 198, 204, 239, 255, 262, 270, 293, 303, 309, 312, 379, 389, 391, 403, 442, 453, 523, 575, 622, 644, 745, 752, 842]}, "(0, ζ, 0)": {"ζ = 0": [0, 0, 0, 72, 118, 139, 151, 158, 169, 191, 194, 218, 233, 253, 275, 277, 300, 319, 330, 334, 343, 352, 372, 398, 445, 505, 526, 580, 606, 646, 752, 765, 833], "ζ = 1/2*": [40, 49, 74, 102, 121, 147, 152, 165, 168, 190, 200, 210, 226, 246, 265, 284, 299, 307, 314, 329, 354, 372, 380, 403, 441, 491, 512, 592, 606, 646, 748, 760, 838], "ζ = 1": [85, 91, 97, 106, 116, 137, 151, 161, 176, 193, 198, 204, 239, 255, 262, 270, 293, 303, 309, 312, 379, 389, 391, 403, 442, 453, 523, 575, 622, 644, 745, 752, 842]}, "(0, 0, ζ)": {"ζ = 0": [0, 0, 0, 72, 128, 128, 151, 158, 169, 191, 191, 222, 233, 248, 277, 300, 309, 319, 326, 332, 334, 343, 374, 398, 445, 487, 570, 580, 608, 646, 745, 752, 834], "ζ = 1/4*": [27, 51, 66, 81, 125, 129, 145, 165, 172, 191, 207, 225, 228, 248, 257, 288, 303, 310, 324, 333, 338, 343, 393, 408, 439, 477, 557, 588, 613, 644, 736, 758, 836], "ζ = 1/2": [48, 55, 95, 102, 115, 133, 141, 169, 176, 204, 213, 225, 227, 235, 255, 278, 298, 300, 314, 334, 343, 344, 415, 426, 428, 459, 549, 590, 618, 640, 731, 760, 838]}}, "density_of_states": {"bin_width_cm-1": 50, "percent_of_modes": [1, 8, 12, 11, 9, 11, 10, 5, 8, 3, 3, 5, 3, 2, 5, 1, 1, 2, 0]}, "mean_frequency_cm-1": 336, "mean_frequency_by_element_cm-1": {"Y": 191, "Zr": 248, "O": 403}, "debye_temperature_of_the_mean_frequency_K": 644, "widest_gap_cm-1": 68, "branch_groups": [{"branches": 32, "range_cm-1": [0, 765], "kinetic_energy_percent": {"O": 63, "Y": 19, "Zr": 19}}, {"branches": 1, "range_cm-1": [833, 909], "kinetic_energy_percent": {"O": 96}}], "zero_point_energy_meV_per_atom": 62.5, "vibrational_free_energy_meV_per_atom": {"50 K": 62, "100 K": 60, "200 K": 50, "298 K": 32, "600 K": -61, "1000 K": -240}, "vibrational_entropy_J_per_K_mol_atoms": {"50 K": 1.6, "100 K": 5.7, "200 K": 14.3, "298 K": 21.4, "600 K": 36.6, "1000 K": 48.7}, "isochoric_heat_capacity_J_per_K_mol_atoms": {"50 K": 3.4, "100 K": 8.8, "200 K": 16.0, "298 K": 19.6, "600 K": 23.3, "1000 K": 24.3}, "isochoric_specific_heat_at_298_K_J_per_g_K": 0.456, "mean_on_site_force_constant_N_per_m": {"Y": 236, "Zr": 468, "O": 196}, "rms_displacement_along_one_axis_at_298_K_Å": null, "rms_displacement_along_one_axis_at_0_K_Å": null, "rms_displacement_by_axis_at_298_K_Å": null}, "measured": ["Measured on Y2Zr2O7 (Fm-3m): heat capacity 215.03 J/(mol K) (298 K)."], "structure": {"cell": {"a": 6.941, "b": 9.44, "c": 5.564, "beta": 99.84}, "sites": [["Y", "4g", 0, 0.3087, 0], ["Zr", "4i", 0.2569, 0, 0.4007], ["O", "2c", 0, 0, 0.5], ["O", "4i", 0.442, 0, 0.7315], ["O", "8j", 0.2328, 0.1742, 0.2009]], "relaxed_in": "r²SCAN", "starting_structure": "a calculated one from the Materials Project"}, "ground_state": {"method": "r²SCAN", "program": "dft", "energy_above_hull_meV_per_atom": 127, "magnetic_order": "none"}, "notes_on_the_results": {"notes": ["No mode is imaginary at the wavevectors that were calculated. Between them the interpolation dips to 13i cm⁻¹ in a few modes, which is probably its own error.", "The zone's boundary is listed only where a wave doubles the cell. The softest mode there has 42% of its kinetic energy on Zr, 39% on Y and 19% on O.", "The displacements are unsettled and may be far off, and the sums at 50 to 200 K are less sure than the rest, since they rest on the longest waves, which the interpolation makes too soft.", "The dispersion's lines are in the reciprocal axes of the conventional cell, and run from Γ up to the wave that doubles the primitive cell. A point with * is interpolated, which is least sure for the lowest branches, and can make a real mode imaginary. At ζ = 0 the longitudinal modes have their shift for that direction. Here the interpolation may well make the lowest modes too soft.", "The remaining notes are on the crystal's structure and ground state.", "Another structure of this formula, one from the Materials Project in space group Fd-3m, lies 73 meV per atom below the crystal."]}, "run_times": {"this_property": ["r²SCAN single point, 90 runs: from 9 s (11 atoms, 4×4×4 k-mesh) to 29 s (22 atoms, 32 k-points) on 4 vCPUs (AMD EPYC), summing to 31 min.", "r²SCAN DFPT permittivity and Born charges with their ground state (11 atoms, 60 k-points, further k-points of its own for the field's response): 13 s on 16 vCPUs (AMD EPYC).", "phonopy, phonon spectrum and thermal properties from given force constants (11 atoms): 4 s on 4 vCPUs (AMD EPYC).", "phonopy, phonon density of states from given force constants (11 atoms): 2 s on 4 vCPUs (AMD EPYC).", "phonopy, phonon dispersion from given force constants (11 atoms): 1 s on 4 vCPUs (AMD EPYC).", "Together these used 2.1 vCPU-hours."]}}